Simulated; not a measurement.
{"formula": "Nb2O5", "space_group": "C2/c", "property": "point defect", "of": {"defect": "Cr on Nb's site"}, "method": {"name": "r²SCAN supercell at one k-point, searched from several starting structures in PBEsol, relaxed in VASP, given its energies by single points in our DFT code, corrected for its size, and set against HSE06's band edges, with VASP's changes of energy in a larger supercell of 168 atoms", "program": "VASP 6.6.1 for the supercells' structures, with our DFT code for their energies, our DFT code for the band edges and the permittivity, and pydefect 0.10.1 for the correction", "known_error": "Twenty-nine levels of Ti to Cu, nearly all in tetrahedral semiconductors, were 0.2 eV from measured ones on average, but both in gaps of over 3.5 eV were 0.8 too high; formation energies were 0.5 eV off for Schottky and Frenkel pairs, nearly all in halides, and a like calculation of neutral oxygen vacancies was 0.8 eV off; those tests had no larger supercell. All those tests but the oxygen vacancies' had VASP's energies for the supercells, and not our DFT code's. The cells weren't relaxed again in our DFT code, which would usually change the energies only slightly. A capture's relaxation and emission peak are more sensitive to that."}, "notes": ["Charges from +1 to −3 were calculated, in a supercell of 70 atoms whose images lie 9.7 Å apart. There, at one mean-value k-point, away from Γ, VASP relaxed 46 defect structures with PBEsol, and then, with r²SCAN, the best at each charge that the defect held. A relaxation stops, often at its first step in the second functional, once it is predicted to gain under 4 meV more in the first or 8 meV in the second, and that gain is counted. One that runs out of steps may have up to 50 meV left. The size correction (after Kumagai and Oba) uses a static permittivity of 17 to 58 by axis.", "The remaining notes are on the crystal's structure and ground state.", "In a wide-gap oxide of Ti, V, Nb, Ta, Mo or W, the gap in r²SCAN is typically 0 to 15% below the measured edge of absorption, by our tests."], "caution": "Some of these results are doubtful; see the notes after them.", "values": {"host_band_gap_eV": 4.07, "stable_charges": [1, 0, -1, -2], "transition_levels": [{"charges": "+1/0", "above_valence_band_eV": 1.78, "below_conduction_band_eV": 2.29}, {"charges": "0/-1", "above_valence_band_eV": 2.19, "below_conduction_band_eV": 1.88}, {"charges": "-1/-2", "above_valence_band_eV": 2.19, "below_conduction_band_eV": 1.88}], "formation_energy_with_fermi_level_at_valence_band_top_eV": {"+1": -0.12, "0": 1.66, "-1": 3.85, "-2": 6.04}, "formation_energy_with_fermi_level_in_mid_gap_eV": 1.66, "growth_for_these_energies": {"favours_the_defect": "most", "chemical_potentials_from_elements_at_0_K_eV": {"Cr": -4.54, "Nb": -7.36}, "in_equilibrium_with": ["O₂ gas at 1000 K and 1 bar", "solid CrNbO₄ from Alexandria"]}, "unpaired_electrons": {"+1": 0, "0": 1, "-1": 2, "-2": 3}, "capture_of_a_carrier": {"charge_before": -1, "captures": "hole", "zero_phonon_line_eV": 2.19, "relaxation_energy_eV": 0.79, "mean_phonon_energy_meV": 77, "huang_rhys_factor": 10.2, "classical_barrier_to_nonradiative_capture_eV": 0.62, "emission_peak_if_radiative_eV": 1.4, "emission_width_at_300_K_eV": 0.61}}, "structure": {"cell": {"a": 12.795, "b": 4.893, "c": 5.579, "beta": 104.56}, "sites": [["Nb", "8f", 0.1403, 0.2423, 0.251], ["O", "4e", 0, 0.1058, 0.25], ["O", "8f", 0.1099, 0.4453, 0.9733], ["O", "8f", 0.2055, 0.07, 0.6281]], "relaxed_in": "r²SCAN", "starting_structure": "a measured one from the Crystallography Open Database"}, "ground_state": {"method": "r²SCAN", "program": "our DFT code", "energy_above_hull_meV_per_atom": 0, "magnetic_order": "none"}, "notes_on_the_results": {"notes": ["Aligned by the mean electrostatic potential, HSE06's valence-band top lies 0.70 eV below r²SCAN's, and its conduction-band bottom 0.35 eV above r²SCAN's, whose gap is 3.02 eV with the supercell's settings. Unless it is said below, a deep level stays put while those edges move, so its depth changes by that edge's shift.", "The formation energies and levels are from single points in our DFT code with r²SCAN, at the same k-point, on the structures that VASP relaxed: the perfect cell's and the defect's at charges of +1, 0, −1, −2 and −3. The elements' energies are our DFT code's too, as the chemical potentials are. The structures, the spins, the orbitals that decide which states count, the changes in the larger supercell and the relaxation that follows a capture are VASP's. So are r²SCAN's own gap and band edges above, and the energy by which the perfect crystal traps a carrier, which therefore compares only roughly with the energies here.", "With r²SCAN, VASP also relaxed the states that are stable or nearly so in a larger supercell, of 168 atoms whose images lie 12.8 Å apart, and corrected them likewise. That changed their energies by +0.01 eV at +1, +0.01 eV at 0, +0.04 eV at −1 and +0.12 eV at −2. The results include those changes, while the structures, the relaxation that follows a capture and any other state's energy are the first cell's. Counting from the valence-band top, the first cell alone gave (+1/0) at 1.77 eV; (0/−2) at 2.14 eV.", "At a charge of +1, it has 5 O at 1.61 to 2.02 Å, where Nb had 5 O at 1.80 to 2.13 Å. At a charge of 0, with one unpaired electron and 76% of the atoms' spin on one Cr, it has 5 O at 1.60 to 1.99 Å, where Nb had 5 O at 1.80 to 2.13 Å. At a charge of −1, with two unpaired electrons and 84% of the atoms' spin on one Cr, it has 5 O at 1.71 to 2.00 Å, where Nb had 5 O at 1.80 to 2.13 Å. At a charge of −2, with three unpaired electrons and 89% of the atoms' spin on one Cr, it has 6 O at 1.89 to 2.06 Å, where Nb had 6 O at 1.80 to 2.22 Å.", "At a charge of −1 the defect can capture a hole from the valence-band top, which frees 2.19 eV. The atoms then move, by 1.9 amu^½ Å in mass-weighted distance, and give 0.79 eV to phonons, so the emission peaks at 1.40 eV. Of that relaxation, 0.26 eV is the correction for the cell's size, mostly for the ions' polarisation beyond it. The motion and its forces are only those within the cell. By the forces that set off that motion, the phonons' mean energy is 77 meV, and so the Huang–Rhys factor is 10. That makes the band 0.58 eV wide at half its height in the cold, and 0.61 eV at 300 K. The two states' parabolas cross 0.62 eV up, which is the classical barrier to capture without light. Any error in HSE06's gap passes into these energies. Stiff modes rule the phonons' mean energy, so the Huang–Rhys factor is a lower bound. This isn't the light of a transition within Cr's own d or f shells, which wasn't calculated. The hole is taken from its band's edge, though by this method it first traps itself in this crystal, by 0.43 eV, which would lower the zero-phonon line by as much. In our tests in GaN, this method's emission peaks were 0.15 to 0.9 eV too low.", "At a charge of −1 at least one starting structure didn't settle, or rearranged the whole cell, and is left out. Where Cr has a partly filled d or f shell, its levels are less sure, since r²SCAN misplaces such a shell.", "With the Fermi level at the valence-band top, the formation energy is 12.18 eV at a charge of −3. By these runs that charge is never stable, and in a larger cell the defect may not keep it.", "O₂ is taken as no richer than at 1000 K and 1 bar, and all else is at 0 K. With the Fermi level less than 0.12 eV above the valence-band top, or less than 1.05 eV below the conduction-band bottom, its energy is below zero, so it would form until it had pushed the Fermi level back.", "The charge −1 is stable by only 0.01 eV, which is within this method's error, so it may not be stable at all. Only the nearest neighbours are listed, so longer bonds may be left out. In such a compound of Nb, HSE06's gap may be too wide as well as too narrow, and the levels' depths err with it. The edges' error also passes into the formation energies of charged states, and of those with a shallow or localised carrier."]}, "run_times": {"this_property": ["Our DFT code, r²SCAN single point, 7 runs: from 4 s (14 atoms, 60 k-points) to 1.8 min (70 atoms, 1 k-point, spin-polarised, charged cell) on 4 vCPUs, summing to 3.9 min.", "Our DFT code, HSE06 single point with band energies (14 atoms, 36 k-points, bands at 7 k-points): 54 s on 16 vCPUs (AMD EPYC).", "Our DFT code, r²SCAN single point with band energies (14 atoms, 120 k-points, bands at 4 k-points): 5 s on 4 vCPUs (AMD EPYC).", "Our DFT code, r²SCAN DFPT Γ-point phonons, permittivity and Born charges with their ground state (14 atoms, 60 k-points, 60-point k-mesh for the density and further k-points of its own for the field's response): 16 s on 16 vCPUs (AMD EPYC).", "pydefect, finite-size charge corrections, 48 runs: 2 to 4 s each on 4 vCPUs, summing to 1.8 min.", "Its runs, timed or not, include those on the perfect crystal, and any on an element, but not those behind its hull of competing phases."]}}